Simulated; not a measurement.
{"formula": "Sc3CoAl", "space_group": "C2/m", "property": "Bader charges", "method": {"name": "r²SCAN, with Bader's analysis of the density", "program": "our DFT code", "known_error": "In our tests on over 100 crystals, our DFT code's and VASP's mean charges of an element differed by 0.01 e in the median, and by about 0.3 e at most, in perchlorates, where our DFT code's match a calculation with all the electrons."}, "notes": ["Sites are numbered by element in the order of the structure's list, and are given only where an element's atoms differ by 0.05 e or more.", "A Bader charge is not an oxidation state: in a salt it's usually smaller, and in an alloy it also counts how the atoms share the space.", "Our own script averages the atoms' charges, and gives any maximum of the density on a bond between two like atoms of a non-metal or metalloid to those atoms.", "Electrons between the atoms, as in an electride, count as an atom's unless the density has a maximum there.", "The remaining notes are on the crystal's structure and ground state.", "r²SCAN puts the magnetic metals Cr, Fe and Co too low in energy beside many of their compounds, so one that has been made can seem unstable, most of all where that element is among its competing phases."], "caution": "The crystal's structure or ground state is in some doubt; see the notes after the results.", "values": {"mean_charges_e": {"Sc": 1.14, "Co": -2.83, "Al": -0.61}, "charges_of_unlike_sites_e": {"Sc1": 1.0, "Sc2": 1.2, "Sc3": 1.23}, "mean_basin_volumes_Å3": {"Sc": 14.7, "Co": 29.1, "Al": 22.3}}, "structure": {"cell": {"a": 15.083, "b": 3.986, "c": 6.375, "beta": 93.86}, "sites": [["Sc", "4i", 0.0033, 0, 0.248], ["Sc", "4i", 0.2132, 0, 0.3332], ["Sc", "4i", 0.3522, 0, 0.0144], ["Co", "4i", 0.167, 0, 0.7243], ["Al", "4i", 0.4018, 0, 0.4777]], "relaxed_in": "r²SCAN", "starting_structure": "a calculated one from the Alexandria database"}, "ground_state": {"method": "r²SCAN", "program": "our DFT code", "energy_above_hull_meV_per_atom": 87, "magnetic_order": "antiferromagnetic", "kind_of_order_is_decided_in_this_method": false}, "notes_on_the_results": {"notes": ["The remaining notes are on the crystal's structure and ground state.", "The magnetic order is undecided, since the lowest states are too close to rank with confidence. Only some starts reach its moments, and DFT often gives such a metal moments that the real one lacks, so this one's may not be real."]}, "run_times": {"this_property": ["Our DFT code, r²SCAN single point with Bader charges (20 atoms, 320 k-points, spin-polarised): 4.4 min on 16 vCPUs (AMD EPYC)."]}}